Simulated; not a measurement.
{"formula": "CuNiSeS", "space_group": "R3m", "property": "orbital make-up of the electronic states", "method": {"name": "r²SCAN, with Löwdin's projections of the states", "program": "our DFT code", "known_error": "In our tests on 61 crystals, our DFT code and VASP agreed within 0.05 eV on a centre and 1 point on a share nine times in ten, but another choice of orbitals often changes a share by 10 to 60% of itself, and typically moves a centre by 0.1 eV, or by 0.3 for an early metal's d and 0.7 for a metal's p."}, "notes": ["Our DFT code projects the states on free atoms' orbitals, made orthogonal by Löwdin's method, and our own script averages over energy, so counts and shares are approximate.", "A shell's centre is the mean energy of the middle 80% of its filled states, over all its element's atoms, and its marks are the means around their 10% and 90% points. Its count includes its share of the bonds, so a formally empty shell has one too.", "Energies are from the Fermi level, and states are counted down to −12 eV, or −17 for Se 4p and S 3p. A shell may have gaps between its marks, so its centre is a mean and needn't be a level. Weight in a distant band can pull a mark far out, and the centre too.", "Densities of states are of both spins, and are converged to about 5%, except beside narrow peaks and in dips. Those at the Fermi level are averaged over about 0.1 eV, so beside a steep edge they take in its tail.", "The rest of the states lies in shells that aren't named, such as most elements' outer s, or in no orbital, as between the atoms. Most metals' empty p shells aren't projected on, so their neighbours' counts and shares take in part of that weight.", "These states are calculated without spin–orbit coupling, which would split Se 4p.", "The remaining notes are on the crystal's structure and ground state.", "Without a U, r²SCAN can turn an insulating sulfide or selenide with moments into a metal, as r²SCAN did GaV₄S₈ in our tests, though most such metals had no gap in HSE06 either.", "r²SCAN can give a metal moments that are too large, or that the real one lacks, and can choose the wrong order."], "caution": "The crystal's structure or ground state is in some doubt; see the notes after the results.", "structure": {"cell": {"a": 3.722, "c": 18.178}, "sites": [["Cu", "3a", 0, 0, 0], ["Ni", "3a", 0, 0, 0.4863], ["Se", "3a", 0, 0, 0.8674], ["S", "3a", 0, 0, 0.3672]], "relaxed_in": "r²SCAN", "starting_structure": "a calculated one from the Alexandria database"}, "values": {"filled_shells": {"Cu 3d": {"electrons_per_atom": 9.6, "centre_eV": -2.67, "lower_mark_eV": -4.5, "upper_mark_eV": -1.2}, "Ni 3d": {"electrons_per_atom": 8.6, "centre_eV": -2.34, "lower_mark_eV": -4.3, "upper_mark_eV": -0.7}, "Se 4p": {"electrons_per_atom": 4.6, "centre_eV": -3.79, "lower_mark_eV": -5.5, "upper_mark_eV": -0.7}, "S 3p": {"electrons_per_atom": 4.8, "centre_eV": -3.88, "lower_mark_eV": -5.6, "upper_mark_eV": -0.7}}, "states_at_the_fermi_level_per_eV_per_atom": 0.69, "mean_states_per_eV_per_atom_in_ranges_from_the_fermi_level": {"−1.5 to 0 eV": 0.94, "−0.3 to 0 eV": 0.75, "0 to 0.3 eV": 0.69, "0 to 1.5 eV": 0.49}, "shares_at_the_fermi_level_percent": {"Ni 3d": 37, "S 3p": 22, "Se 4p": 21, "Cu 3d": 15, "the rest": 5}, "states_at_the_fermi_level_per_eV_per_atom_of_its_element": {"Cu 3d": 0.42, "Ni 3d": 1.01, "Se 4p": 0.59, "S 3p": 0.61}}, "ground_state": {"method": "r²SCAN", "program": "our DFT code", "energy_above_hull_meV_per_atom": 65, "magnetic_order": "antiferromagnetic"}, "notes_on_the_results": {"notes": ["Within 1.5 eV of the Fermi level the density of states, per eV and atom and averaged over about 0.1 eV, is highest (1.24) at −1.05 eV. It stays above half of that from −2.88 to +0.62 eV, which reaches beyond those 1.5 eV. Within 1.5 eV of the Fermi level it is lowest (0.12) at the upper end of that range.", "The remaining notes are on the crystal's structure and ground state.", "In its magnetic order, a distortion strains the crystal by up to 0.4% and shifts atoms by up to 0.02 Å, which is averaged out in the structure that is given."]}, "run_times": {"this_property": ["Our DFT code, r²SCAN single point with density of states (8 atoms, 600 k-points, 3,564-point k-mesh for the density of states, spin-polarised): 2.0 min on 16 vCPUs (AMD EPYC)."]}}